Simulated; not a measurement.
{"formula": "YMoN3", "space_group": "C2/c", "property": "Raman spectrum", "method": {"name": "harmonic modes at Γ, from force constants, Born charges and Raman tensors by perturbation theory in r²SCAN, with Placzek's formula for a powder's areas at 532 nm and 300 K, off resonance", "program": "The DFT code, with our own scripts for the modes, their symmetries and their areas", "known_error": "In our tests on 40 insulators, half of 110 measured Raman lines were met within 1.4%, and nine in ten within 7%; the line of largest area was the one that is measured strongest in 8 of 10 crystals (whose spectra we took from memory), and no efficiency was set against a measured one."}, "notes": ["Strongest means of largest area. Widths aren't calculated, and a narrow line may stand taller.", "Only a few kinds of bond are examined in naming a mode's motion, so it may also stretch others.", "The remaining notes are on the crystal's structure and ground state.", "The gap in r²SCAN is typically 20 to 30% too narrow, by our tests."], "caution": "Some of these results are doubtful; see the notes after them.", "values": {"lines_allowed_by_symmetry": 30, "strongest_line_cm-1": 971, "strongest_line_percent_of_area": 36, "strongest_line_efficiency_1e-9_per_cm_per_sr": 3100, "total_efficiency_1e-9_per_cm_per_sr": 8700, "lines": [{"frequency_cm-1": 75, "symmetry": "Bg", "area_percent_of_strongest": 1, "kinetic_energy_and_motion": "Y 79%"}, {"frequency_cm-1": 89, "symmetry": "Bg", "area_percent_of_strongest": 2, "kinetic_energy_and_motion": "Mo 48%, Y 36%, N 16%"}, {"frequency_cm-1": 96, "symmetry": "Ag", "area_percent_of_strongest": 2, "kinetic_energy_and_motion": "Mo 58%, N 25%, Y 17%"}, {"frequency_cm-1": 127, "symmetry": "Bg", "area_percent_of_strongest": "<1", "kinetic_energy_and_motion": "Y 48%, N 30%, Mo 22%"}, {"frequency_cm-1": 130, "symmetry": "Ag", "area_percent_of_strongest": 2, "kinetic_energy_and_motion": "Mo 44%, Y 42%"}, {"frequency_cm-1": 149, "symmetry": "Ag", "area_percent_of_strongest": 3, "kinetic_energy_and_motion": "Y 64%, N 20%, Mo 16%"}, {"frequency_cm-1": 160, "symmetry": "Bg", "area_percent_of_strongest": 1, "kinetic_energy_and_motion": "Y 66%, Mo 21%"}, {"frequency_cm-1": 177, "symmetry": "Ag", "area_percent_of_strongest": 6, "kinetic_energy_and_motion": "Mo 42%, N 33%, Y 25%"}, {"frequency_cm-1": 192, "symmetry": "Bg", "area_percent_of_strongest": "<1", "kinetic_energy_and_motion": "Y 71%, Mo 23%"}, {"frequency_cm-1": 220, "symmetry": "Bg", "area_percent_of_strongest": 1, "kinetic_energy_and_motion": "Y 45%, N 36%, Mo 20%"}, {"frequency_cm-1": 222, "symmetry": "Ag", "area_percent_of_strongest": 4, "kinetic_energy_and_motion": "Mo 63%, N 21%, Y 16%"}, {"frequency_cm-1": 244, "symmetry": "Ag", "area_percent_of_strongest": 8, "kinetic_energy_and_motion": "N 60%, Y 30%"}, {"frequency_cm-1": 246, "symmetry": "Bg", "area_percent_of_strongest": 6, "kinetic_energy_and_motion": "Mo 39%, Y 33%, N 27%"}, {"frequency_cm-1": 294, "symmetry": "Bg", "area_percent_of_strongest": 8, "kinetic_energy_and_motion": "N 62%, Mo 30%"}, {"frequency_cm-1": 303, "symmetry": "Ag", "area_percent_of_strongest": 10, "kinetic_energy_and_motion": "N 96%"}, {"frequency_cm-1": 328, "symmetry": "Bg", "area_percent_of_strongest": 2, "kinetic_energy_and_motion": "N 89%"}, {"frequency_cm-1": 399, "symmetry": "Ag", "area_percent_of_strongest": 18, "kinetic_energy_and_motion": "N 96%"}, {"frequency_cm-1": 399, "symmetry": "Bg", "area_percent_of_strongest": 3, "kinetic_energy_and_motion": "N 92%"}, {"frequency_cm-1": 425, "symmetry": "Bg", "area_percent_of_strongest": 4, "kinetic_energy_and_motion": "N 97%"}, {"frequency_cm-1": 427, "symmetry": "Ag", "area_percent_of_strongest": 5, "kinetic_energy_and_motion": "N 93%"}, {"frequency_cm-1": 458, "symmetry": "Bg", "area_percent_of_strongest": 10, "kinetic_energy_and_motion": "N 96%"}, {"frequency_cm-1": 496, "symmetry": "Bg", "area_percent_of_strongest": 7, "kinetic_energy_and_motion": "N 61%, Mo 39%"}, {"frequency_cm-1": 502, "symmetry": "Ag", "area_percent_of_strongest": 5, "kinetic_energy_and_motion": "N 88%"}, {"frequency_cm-1": 545, "symmetry": "Ag", "area_percent_of_strongest": 1, "kinetic_energy_and_motion": "N 85%"}, {"frequency_cm-1": 720, "symmetry": "Ag", "area_percent_of_strongest": 47, "kinetic_energy_and_motion": "N 91%; stretches Mo–N"}, {"frequency_cm-1": 723, "symmetry": "Bg", "area_percent_of_strongest": 4, "kinetic_energy_and_motion": "N 84%, Mo 15%; stretches Mo–N"}, {"frequency_cm-1": 768, "symmetry": "Ag", "area_percent_of_strongest": 3, "kinetic_energy_and_motion": "N 84%, Mo 15%; stretches Mo–N"}, {"frequency_cm-1": 853, "symmetry": "Bg", "area_percent_of_strongest": 12, "kinetic_energy_and_motion": "N 84%, Mo 15%; stretches Mo–N"}, {"frequency_cm-1": 971, "symmetry": "Ag", "area_percent_of_strongest": 100, "kinetic_energy_and_motion": "N 93%; stretches Mo–N"}, {"frequency_cm-1": 999, "symmetry": "Bg", "area_percent_of_strongest": 1, "kinetic_energy_and_motion": "N 99%; stretches Mo–N"}], "optical_modes_by_where_symmetry_allows_them": {"Raman": "14Ag + 16Bg", "infrared": "13Au + 14Bu"}, "mean_electronic_permittivity": 7.18}, "structure": {"cell": {"a": 10.927, "b": 9.396, "c": 6.2, "beta": 110.74}, "sites": [["Y", "4e", 0, 0.0872, 0.25], ["Y", "4e", 0, 0.6981, 0.25], ["Mo", "8f", 0.2097, 0.4078, 0.2358], ["N", "8f", 0.1107, 0.1116, 0.6523], ["N", "8f", 0.1344, 0.2415, 0.1517], ["N", "8f", 0.1417, 0.4952, 0.4529]], "relaxed_in": "r²SCAN", "starting_structure": "a calculated one from the Materials Project"}, "ground_state": {"method": "r²SCAN", "program": "dft", "energy_above_hull_meV_per_atom": 0, "magnetic_order": "none"}, "notes_on_the_results": {"notes": ["In the vibration at 971 cm⁻¹, with the largest move of an atom taken as 0.1 Å, the first-order changes of length include −0.01 to +0.11 Å for Mo–N (1.76 to 1.94 Å long, and changing most at 1.76) and −0.08 to 0.00 Å for Y–N (2.29 to 2.50 Å long, and changing most at 2.29).", "For the three strongest lines, the sites with at least 15% of the kinetic energy are: N2 (68%) and N1 (26%) in the Ag line at 971 cm⁻¹; N3 (90%) in the Ag line at 720 cm⁻¹; N1 (71%) and N2 (19%) in the Ag line at 399 cm⁻¹. An element's sites are numbered in the structure's order.", "With a least direct gap of only 2.52 eV in r²SCAN, the Raman strengths are rough, and in our test a gap of 1.2 eV gave ZnO the wrong strongest line. They grow fast as a gap narrows, so any error in the gap shows in them, and a laser of 2.33 eV that is near the real gap, or above it, gives other strengths, by resonance.", "A separate calculation of its harmonic spectrum, by frozen waves, found no imaginary mode at its own wavevectors."]}, "run_times": {"this_property": ["r²SCAN DFPT Γ-point phonons, permittivity and Born charges with their ground state (20 atoms, 48 k-points, further k-points of its own for the field's response): 60 s on 16 vCPUs (AMD EPYC).", "r²SCAN DFPT Raman tensors and χ⁽²⁾ with their ground state (20 atoms, 4×4×4 k-mesh, further k-points of its own for the field's response): 2.0 min on 16 vCPUs (AMD EPYC).", "Together these used 49 vCPU-minutes."]}}